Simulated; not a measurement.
{"step": "Al(C2H5)2(hfac)* → Al(C2H5)2* + hfac*", "abbreviations": {"hfac": "hexafluoroacetylacetonate, C5HO2F6"}, "face": "η₂-CuAl(001)", "about": "Part of a network of reactions for the thermal atomic layer deposition of CuAl on itself. The slab was cut from the crystal at rev-vdW-DF2's lattice (a = 12.064, b = 4.085, c = 6.914 Å), and is 11.3 Å thick, with its lowest 70% of atoms held and Al and Cu outermost. That cell is monoclinic, with β = 124.9°. In rev-vdW-DF2 it had the lowest surface energy of 43 endings of 6 low-index faces that aren't polar, each in its smallest cell, at chemical potentials midway between those of the film's equilibria with its two neighbouring solids. In rev-vdW-DF2's tests of this slab with Cl, CO and an adatom, a finer k-mesh than the energies' moved an energy of adsorption by up to 0.02 eV (1.6%), a wider cell (where the site was the same) by 0.01 eV (1.1%), and more held layers by 0.05 eV (3.6%), where the percentages are of those energies' mean size. The film is taken to be this form of the crystal, though it may grow in another, or be amorphous.", "method": "Plane-wave PAW DFT in our DFT code. rev-vdW-DF2 made the structures and vibrations, from starts that learned potentials proposed, and r²SCAN+rVV10, optB88-vdW and RPBE are single points on those structures. optB88-vdW is close kin to rev-vdW-DF2, so their agreement shows little, and RPBE has no dispersion, so it binds large fragments too weakly. A star marks what is adsorbed. Each fragment is alone in its cell on a clean face, where a film that grows is crowded and rough. Energies are electronic, with no zero-point energy unless they say so. The slab is Al72Cu66, with its lowest 96 atoms held, in a cell of 1.48 nm² by 32.5 Å, with a dipole correction. Its k-mesh is 2×2 shifted for structures and 3×3 shifted for energies, which are extrapolated from a Gaussian smearing of 0.2 eV. Each energy had a search for lower electronic states. rev-vdW-DF2's also tested for a magnet, and the other methods have spin only where it found one. Wavenumbers are with the slab held still, so by the reduced mass the stretch of a bond to one of its atoms is too low, by up to about half where that atom is much the lighter. Reactants and products are each at their lowest found, and apart, from runs that aren't among those timed here. Free molecules and solids were relaxed in rev-vdW-DF2 too, in cells and meshes of their own, and each method has one cutoff for them and the slab. Atoms count as bonded within 1.22 times the sum of their covalent radii plus 0.1 Å, and hollows of different stacking aren't told apart.", "search": "The learned potential PET-MAD began 64 scans, and refined the lowest. Another learned potential climbed from 32 copies of the lowest tops. DFT tried 2 of the lowest paths, and a lower one may exist. Moves between sites and conformers are taken to be faster than the step. One calculator jumped between all these structures, which is the likely cause of any warning on its trajectory's energy.", "known_errors": ["Against 15 barriers of small molecules on Ru, Rh, Ir and NiAl, derived from measurements (three are those of functionals that match molecular beams, one of them RPBE), the mean absolute error was 0.41 eV (46% of the mean size) in rev-vdW-DF2, 0.50 (55%) in r²SCAN+rVV10, 0.35 (39%) in optB88-vdW and 0.16 (18%) in RPBE. On average rev-vdW-DF2 put the 7 from the gas 0.56 eV (77%) too low, the 5 splittings on the surface 0.29 eV (31%) too low and the 3 recombinations 0.28 eV (22%) too high. In rev-vdW-DF2, 29 differences between them of over 0.2 eV (0.87 on average) were 58% off, and 86% had the right sign. So rev-vdW-DF2 missed our pass mark (0.2 eV and 25%, with differences under 50% off and 85% right in sign). RPBE met it. Trends between faces are barely tested. No measured case had a halogen, a precursor or a large ligand, or was on Mo or a silicide.", "In all 26 whole reactions that were checked against tabulated enthalpies (of metal halides, carbonyls and RuO₄), all four methods put the way from the gaseous precursor to the film too far uphill, by a mean 1.6 to 1.9 eV a molecule (47% to 57% of the mean size). Their spread doesn't show this error, and how it's shared among the steps is unknown.", "A random 162 steps were searched again on PET-MAD alone, about three times as hard and from another seed. In rev-vdW-DF2 its top was over 0.1 eV lower (about 14% of a typical barrier) in 24, and that much higher in 11. Only 10 of the lower ones were converged saddles that lead to the products, and those were at most 0.5 eV lower.", "As a test of the program alone, VASP made r²SCAN+rVV10 single points on the same structures for 1099 steps of smaller fragments without spin. Its barriers differed from our DFT code's by a mean 0.004 eV (0.6% of their mean size), and by at most 0.03."], "outcome": "On the lowest proposed path DFT couldn't converge this step's saddle, so the barrier is only an estimate, which may be too high or too low. The top is no stationary point: DFT relaxed it with its reacting coordinates held where PET-MAD's path was highest, and with springs on any other bond within the adsorbate that was about to part. Its distances from the slab were held too, as a first relaxation slid away from that point or was otherwise unsound. ", "reaction_energy_eV": {"rev-vdW-DF2": 0.72, "r²SCAN+rVV10": 0.87, "optB88-vdW": 0.78, "RPBE": 0.44, "range": "0.43 eV, 61% of their mean size (0.15 eV without RPBE)", "signs": "agree"}, "in_rev-vdW-DF2": {"apart": {"Al(C2H5)2(hfac)*": "O to 1 Al (×2); C to 1 Al", "Al(C2H5)2*": "Al to 3 Al and 2 Cu; C to 1 Al", "hfac*": "O to 1 Al (×2); C to 1 Al"}, "at_the_top": {"bonds_to_the_slab_Å": {"Al1–Cu(s)": [2.38], "Al1–Al(s)": [2.79, 2.85], "O16–Al(s)": [1.76], "C17–Al(s)": [2.13], "O21–Al(s)": [1.8], "O21–Cu(s)": [2.02], "F27–Al(s)": [2.32]}, "own_bonds_Å": {"Al1–C2": 1.98, "C2–C5": 1.53, "Al1–C9": 2.02, "C9–C12": 1.54, "O16–C17": 1.41, "C17–C18": 1.5, "C18–C20": 1.35, "C20–O21": 1.34, "C20–C22": 1.51, "C22–F23": 1.36, "C22–F24": 1.36, "C22–F25": 1.36, "C17–C26": 1.52, "C26–F27": 1.41, "C26–F28": 1.35, "C26–F29": 1.35}, "bader_charge_e": -2.03, "bader_charges_e": {"Al1": 1.91, "C2": -0.65, "C5": 0.03, "C9": -0.71, "C12": 0.01, "O16": -1.32, "C17": 0.09, "C18": -0.0, "C20": 0.57, "O21": -1.36, "C22": 1.71, "F23": -0.63, "F24": -0.65, "F25": -0.62, "C26": 1.64, "F27": -0.69, "F28": -0.64, "F29": -0.62}, "work_function_eV": {"clean": 4.1, "with_it": 4.32}, "d_band_centre_of_the_bonded_atoms_when_clean_eV": -3.42, "largest_move_of_a_slab_atom_Å": 0.48, "wavenumbers_cm-1": "32i 30 32 40 47 54 57 66 72 78 85 101 105 109 142 151 162 179 204 210 226 245 251 252 259 283 288 307 358 367 446 469 485 502 505 540 541 563 593 613 619 639 678 700 776 819 868 889 899 912 922 941 965 987 992 1051 1065 1098 1101 1121 1146 1164 1180 1195 1209 1243 1336 1347 1364 1368 1386 1426 1440 1441 1451 1621 2788 2895 2912 2918 2921 2936 2957 2967 2980 2991 3091"}}, "notes": ["Whatever has over nine atoms other than H is in a wider cell than the rest. Each energy is taken against its own cell's clean slab.", "No barrier was sought between the gas and its adsorbed state."], "run_times": ["a search for a fragment's poses with the learned potential PET-MAD (167 atoms): 3,337 s on 16 vCPUs (Intel Xeon).", "a search for a step's saddles with the learned potential PET-MAD (167 atoms): 7,061 s on 16 vCPUs (AMD EPYC).", "rev-vdW-DF2 search for a saddle and its ends in our DFT code, with the learned potential PET-MAD choosing the steps (167 atoms): 7,651 s on 16 vCPUs (AMD EPYC).", "rev-vdW-DF2 relaxation of a slab in our DFT code (138 atoms): 83 s on 16 vCPUs (AMD EPYC).", "rev-vdW-DF2 single point on a slab in our DFT code, with a search for lower electronic states, 2 runs (138 atoms): 90 to 784 s each on 16 vCPUs (AMD EPYC).", "r²SCAN+rVV10 single point on a slab in our DFT code, with a search for lower electronic states, 2 runs (138 to 167 atoms): 339 to 2,064 s each on 16 vCPUs (AMD EPYC, Intel Xeon).", "optB88-vdW single point on a slab in our DFT code, with a search for lower electronic states, 2 runs (138 to 167 atoms): 152 to 254 s each on 16 vCPUs (AMD EPYC, Intel Xeon).", "RPBE single point on a slab in our DFT code, with a search for lower electronic states, 2 runs (138 to 167 atoms): 96 to 117 s each on 16 vCPUs (AMD EPYC).", "searches for saddles and their ends with a learned potential, and not DFT (167 atoms): 48 s on one shared H100.", "rev-vdW-DF2 relaxation of a held top in our DFT code, with the learned potential PET-MAD choosing the steps (167 atoms): 140 s on 16 vCPUs (AMD EPYC).", "a run of our DFT code that needed more memory (167 atoms): 254 s on 16 vCPUs (AMD EPYC).", "rev-vdW-DF2 single point on a slab in our DFT code, with a search for lower electronic states (167 atoms): 361 s on 32 vCPUs (AMD EPYC).", "rev-vdW-DF2 force constants of an adsorbate by finite differences in our DFT code, 5 runs (167 atoms): 1,307 to 2,897 s each on 16 vCPUs (AMD EPYC, Intel Xeon)."]}